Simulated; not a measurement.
{"formula": "Li2Tl(CO3)(PO4)", "space_group": "P2_1/m", "property": "effective masses", "method": {"name": "r²SCAN without spin–orbit coupling or phonons, as the bare bands' conductivity masses, averaged over each edge's carriers at 300 K", "program": "The DFT code and BoltzTraP2 26.3.1", "known_error": "We have no test on bands as narrow as its holes', whose masses depend strongly on the functional, and whose real carriers often hop as small polarons, while in our tests the electrons' masses of 12 semiconductors were 8% off HSE06's."}, "notes": ["A carrier's mass is the harmonic mean over directions.", "The distance to the next band is the least at one k-point, among the states within 0.1 eV of the edge.", "Spin–orbit coupling on its heavy atoms can change the masses markedly.", "Values are capped at 50 mₑ. A heavier mass is only rough, and the interpolation's noise can make it far too light.", "Coordinates of k are in the reciprocal axes of the conventional cell.", "The remaining notes are on the crystal's structure and ground state.", "The gap in r²SCAN is typically 20 to 30% too narrow, by our tests."], "values": {"electron_mass_mₑ": 0.79, "electron_masses_by_direction_mₑ": {"along b": 0.59, "at 5° from the normal to the bc plane": 0.82, "at 5° from c": 1.2}, "electron_density_of_states_mass_mₑ": 0.79, "effective_density_of_conduction_states_at_300_K_per_cm3": 1.8e+19, "conduction_bottom_at": "Γ", "distance_to_the_next_conduction_band_eV": 0.61, "hole_mass_mₑ": 11, "hole_masses_by_direction_mₑ": {"at 2° from a": 4.8, "at 2° from the normal to the ab plane": 22, "along b": "over 50"}, "hole_density_of_states_mass_mₑ": 11, "effective_density_of_valence_states_at_300_K_per_cm3": 9.5e+20, "valence_top_at": "zone-boundary point k = (0.5, 0, −0.5)", "distance_to_the_next_valence_band_eV": 0.0}, "structure": {"cell": {"a": 4.814, "b": 6.515, "c": 9.338, "beta": 96.92}, "sites": [["Li", "4f", 0.2146, -0.0067, 0.3319], ["Tl", "2e", 0.2524, 0.25, 0.8763], ["C", "2e", 0.2581, 0.25, 0.5717], ["P", "2e", 0.7619, 0.25, 0.1094], ["O", "2e", 0.0094, 0.25, 0.606], ["O", "2e", 0.3149, 0.25, 0.4427], ["O", "2e", 0.437, 0.25, 0.1015], ["O", "2e", 0.469, 0.25, 0.6775], ["O", "2e", 0.8208, 0.25, 0.9509], ["O", "4f", 0.1159, 0.5618, 0.8064]], "relaxed_in": "r²SCAN", "starting_structure": "a calculated one from the Materials Project"}, "ground_state": {"method": "r²SCAN", "program": "dft", "energy_above_hull_meV_per_atom": 56, "magnetic_order": "none"}, "notes_on_the_results": {"notes": ["Holes, whose edge lies at the zone-boundary point k = (0.5, 0, −0.5): 4.85 mₑ at 2° from a, 22.2 at 2° from the normal to the ab plane and 51 along b, with a harmonic mean of 11.1. Their density-of-states mass, with all bands and valleys, is 11.2 mₑ. At the edge's own wavevector, the next band lies 0.08 eV lower. Among the states within 0.1 eV of the edge, that vertical distance falls to zero."]}, "run_times": {"this_property": ["r²SCAN single point with band energies, 5 runs (24 atoms, 30 k-points): from 8 s (bands at 63 k-points) to 32 s (bands at 191 k-points) on 16 vCPUs (Intel Xeon), summing to 1.9 min.", "BoltzTraP2, band interpolation and Boltzmann transport (24 atoms, 3 bands, 431 irreducible k-points): 5 s on 4 vCPUs (Intel Xeon).", "Together these used 31 vCPU-minutes."]}}